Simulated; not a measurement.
{"formula": "Ba3TiO5", "space_group": "I4/mcm", "property": "Seebeck coefficient against doping and temperature", "of": {"carriers": "holes"}, "method": {"name": "Boltzmann equation at a constant relaxation time, on HSE06's bands with spin–orbit coupling, as our own script fitted them to its levels and r²SCAN's", "program": "The DFT code and BoltzTraP2 26.3.1", "known_error": "In our only tests with gaps over 1 eV in r²SCAN, on three oxides and TiCoSb, whose gaps reach 2.2 eV, it fell short of all 14 measured coefficients, typically by a third."}, "notes": ["BoltzTraP2 interpolated the bands from 339 k-points that symmetry leaves distinct, and misses further points near the edges by about 2 meV.", "Each mass is that of one parabolic band with as many holes and the same conductivity or Seebeck coefficient.", "While one sign of carrier conducts, the coefficient depends on how the relaxation time changes with energy, and not on its length. The second set of values has scattering in proportion to the density of states, which in doped crystals missed measurements by more, nearly always falling short, and sometimes had the wrong sign.", "Doping only moves the Fermi level in the static crystal's bands, which is crude at 10²¹ per cm³. Phonon drag and polarons are left out, and whether the crystal can be so doped or so heated isn't calculated.", "The remaining notes are on the crystal's structure and ground state.", "In a wide-gap oxide of Ti, V, Nb, Ta, Mo or W, the gap in r²SCAN is typically 0 to 15% below the measured edge of absorption, by our tests."], "caution": "Some of these results are doubtful; see the notes after them.", "structure": {"cell": {"a": 7.31, "c": 11.894}, "sites": [["Ba", "4a", 0, 0, 0.25], ["Ba", "8h", 0.1799, 0.6799, 0], ["Ti", "4b", 0, 0.5, 0.25], ["O", "4c", 0, 0, 0], ["O", "16l", 0.1391, 0.6391, 0.3427]], "relaxed_in": "r²SCAN", "starting_structure": "a calculated one from the Materials Project"}, "values": {"net_doping_per_cm3": [1e+18, 1e+19, 1e+20, 1e+21], "seebeck_coefficient_microvolt_per_K": {"300 K": [725, 527, 332, 150], "600 K": [796, 597, 399, 201], "900 K": [822, 624, 425, 224]}, "seebeck_coefficient_with_scattering_by_density_of_states_microvolt_per_K": {"300 K": [650, 452, 266, 132], "600 K": [783, 585, 389, 208], "900 K": [824, 625, 427, 231]}, "seebeck_coefficient_by_axis_microvolt_per_K": {"a": {"300 K": [725, 527, 332, 150], "600 K": [795, 597, 399, 201], "900 K": [819, 621, 422, 221]}, "c": {"300 K": [724, 527, 345, 186], "600 K": [916, 724, 528, 350], "900 K": [1076, 879, 681, 483]}}, "conductivity_over_relaxation_time_1e18_per_ohm_m_s": {"300 K": [0.018, 0.18, 1.8, 18], "600 K": [0.018, 0.18, 1.8, 18], "900 K": [0.018, 0.18, 1.8, 18]}, "conductivity_over_relaxation_time_by_axis_1e18_per_ohm_m_s": {"a": {"300 K": [0.026, 0.26, 2.6, 27], "600 K": [0.027, 0.27, 2.7, 27], "900 K": [0.026, 0.26, 2.6, 26]}, "c": {"300 K": [0.00015, 0.0015, 0.014, 0.17], "600 K": [0.0002, 0.0021, 0.021, 0.23], "900 K": [0.00054, 0.0054, 0.055, 0.65]}}, "fermi_level_below_the_valence_band_top_eV": {"300 K": [-0.14, -0.08, -0.02, 0.06], "600 K": [-0.35, -0.23, -0.11, 0.03], "900 K": [-0.56, -0.39, -0.21, -0.01]}, "conductivity_mass_in_electron_masses": {"300 K": [1.6, 1.6, 1.6, 1.5], "600 K": [1.6, 1.6, 1.6, 1.5], "900 K": [1.6, 1.6, 1.6, 1.6]}, "seebeck_mass_in_electron_masses": {"300 K": [6.0, 6.0, 6.1, 6.1], "600 K": [5.2, 5.2, 5.2, 4.9], "900 K": [4.2, 4.2, 4.2, 3.9]}, "highest_power_factor_over_relaxation_time_1e10_W_per_m_K2_s": {"300 K": 41, "600 K": 74, "900 K": 89}, "doping_at_that_power_factor_per_cm3": {"300 K": 1e+21, "600 K": 1e+21, "900 K": 1e+21}, "seebeck_coefficient_at_that_power_factor_microvolt_per_K": {"300 K": 150, "600 K": 201, "900 K": 224}, "gap_of_these_bands_eV": 4.14}, "ground_state": {"method": "r²SCAN", "program": "dft", "energy_above_hull_meV_per_atom": 0, "magnetic_order": "none"}, "notes_on_the_results": {"notes": ["The bands are r²SCAN's, corrected by a fit to HSE06's own levels at 35 k-points. Near the edges the fit misses a point that is left out of it by about 2 meV, on average.", "The bands have a gap of 4.14 eV, against a gap of 3.15 eV in r²SCAN with spin–orbit coupling.", "Within 0.3 eV of their top, the valence bands have maxima at Γ (one valley) and at the zone-boundary point k = (0, 0, 1) (one valley, 0.05 eV lower). Here k is in the reciprocal axes of the conventional cell. Valleys with a barrier of under 15 meV between them count as one.", "The values without an axis are for grains of all orientations side by side. It can conduct under 5% as well along c as it does at best, so the coefficient there is of little use.", "The highest power factor is sought among the dopings of 10¹⁷ to 10²¹ per cm³ that give the coefficient the carriers' own sign, and leave the Fermi level within 0.5 eV of the gap. At 300, 600 and 900 K it is still rising at one of those limits."]}, "run_times": {"this_property": ["r²SCAN+SOC single point with band energies, 8 runs (18 atoms, 32 k-points): from 23 s (bands at 6 k-points) to 6.5 min (bands at 80 k-points) on 16 vCPUs, summing to 19 min.", "Gaussian-process model of a hybrid's correction to the bands, 3 runs: 2 to 4 s each on 4 vCPUs, summing to 8 s.", "HSE06+SOC single point with band energies, 3 runs (18 atoms, 16 k-points, light settings): from 7.2 min (bands at 9 k-points) to 19 min (bands at 12 k-points) on 32 vCPUs (AMD EPYC), summing to 35 min.", "BoltzTraP2, band interpolation and Boltzmann transport (18 atoms, 15 bands, 339 irreducible k-points): 5 s on 4 vCPUs (Intel Xeon).", "BoltzTraP2, band interpolation and search for valleys (18 atoms, 15 bands, 339 irreducible k-points): 2 s on 4 vCPUs (Intel Xeon).", "Together these used 24 vCPU-hours."]}}